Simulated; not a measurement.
{"formula": "Hf2NiAs2", "space_group": "P6_3/mmc", "property": "optical response and colour of a metal", "method": {"name": "r²SCAN", "program": "dft", "known_error": "In our tests on 21 metals, its reflectance near 633 nm missed the measured one by 4 percentage points in the median, but by 19 to 28 in copper, TiN and AuAl₂, and in an earlier test by 38 in VN."}, "notes": ["The spectrum is that of independent particles, without local fields or spin–orbit coupling. The free electrons' damping isn't calculated, but taken as 0.1 eV. The transitions between bands are smeared by 0.1 eV, and their lifetimes, which would smooth peaks and dips, are left out.", "A reflectance is a flat surface's at normal incidence, and the colour is that of its mirror reflection in daylight. They and ε are means over polarisations. The film is free-standing and has that mean ε, and the sunlight is AM1.5G. The sphere is far smaller than the wavelength, and a value for a range is a mean over photon energy. The dip is the lowest clear local minimum from 390 to 750 nm, and its place is only rough.", "The lowest plasmon is taken as the first energy at which ε₁ rises through zero with an ε₂ under 2, or under 5 if that zero is sharp. The strongest peak of energy loss can lie far higher. Over 8 eV ε₁ often grazes zero, so the plasmon can be many eV wide, and another zero could have counted. Its energy hasn't been tested against measurement."], "structure": {"cell": {"a": 3.889, "c": 12.98}, "sites": [["Hf", "4f", "1/3", "2/3", 0.6124], ["Ni", "2b", 0, 0, 0.25], ["As", "2a", 0, 0, 0], ["As", "2c", "1/3", "2/3", 0.25]], "relaxed_in": "r²SCAN", "starting_structure": "a calculated one from the Open Quantum Materials Database"}, "values": {"unscreened_plasma_energy_of_free_electrons_eV": 2.41, "polarisation_of_plasmon_and_onset": "none, as they are those of the mean ε", "lowest_plasmon_eV": 19.71, "interband_onset_eV": null, "reflectance_percent": {"450 nm": 45, "550 nm": 57, "633 nm": 55, "650 nm": 54}, "permittivity_at_633_nm": {"ε1": 3.8, "ε2": 24}, "dip_in_reflectance": {"wavelength_nm": 470, "reflectance_percent": 43}, "interband_ε2": {"0.5 eV": 54, "0.75 eV": 48, "1 eV": 36, "1.25 eV": 30, "1.5 eV": 26, "2 eV": 25, "3 eV": 15, "5 eV": 10}, "colour_CIELAB": {"L*": 79, "a*": -2, "b*": 11, "C*": 11}, "sunlight_absorbed_by_an_opaque_piece_percent": 45, "daylight_through_a_10_nm_film_percent": 23, "width_of_hyperbolic_range_eV": 0.0, "absorption_of_a_small_sphere_in_water_um2_per_um3": {"400 to 700 nm": 14, "700 to 1350 nm": 4.5}, "mean_interband_ε2_from_800_to_2500_nm": 38}, "ground_state": {"method": "r²SCAN", "program": "dft", "energy_above_hull_meV_per_atom": 11, "magnetic_order": "none"}, "notes_on_the_results": {"notes": ["The mean ε₁ first rises through zero at 0.27 eV, but with an ε₂ of 69 that is too damped to count as a plasmon. The lowest zero that is sharp, or has little loss, is the plasmon at 19.71 eV.", "Up to 8 eV, the mean ε₂ of the transitions between bands has local peaks of 57 at 0.6 eV and 11 at 5.5 eV. It is already over 1 at 0.3 eV, the lowest energy that is looked at, so no onset is given. A clear window, in which it stays under 1 just above the plasmon, is looked for only where the plasmon lies under 5 eV.", "At 633 nm, by axis, ε is 7.3 + 23i across c and −3.3 + 28i along c. Depending on the polarisation, it reflects 52% across c and 61% along c, a contrast of 10 points by the unrounded values.", "Between 0.5 and 5 eV, a small sphere of it in water absorbs with its most prominent peak at 2.52 eV, where its cross-section for each volume is 21 μm² per μm³ and ε is −1.8 + 8.6i for the polarisation that absorbs most. By 5 eV that cross-section has risen further, to 38. The sphere's plasmon needs ε₁ near −3.5 and a small ε₂.", "From 5.65 eV to 6.79 eV, ε₁ is negative for one polarisation and positive for another, and that is the widest of several such stretches. But to count as hyperbolic it has to be larger in size than ε₂ in both, and no such range is 0.05 eV wide. Within that stretch it comes nearest at 6.40 eV, where ε is 0.94 + 9.7i across c and −1.4 + 7.5i along c."]}, "run_times": {"this_property": ["r²SCAN single point with independent-particle optics (10 atoms, 484 k-points, 182 bands, k·p interpolation between the k-points): 2.9 min on 4 vCPUs (AMD EPYC)."]}}